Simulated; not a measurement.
{"formula": "La2ScAg", "space_group": "Imm2", "property": "electric field gradients and quadrupole couplings", "method": {"name": "r²SCAN", "program": "dft", "known_error": "In our tests on 74 crystals, 83 quadrupole couplings of various elements lay typically 10% from the measured ones, and within 25% four times in five, though small ones can be far off."}, "notes": ["The gradients are for atoms at rest. Vzz is the tensor's principal value of largest size. A coupling is the size of eQVzz/h, for the isotope's tabulated quadrupole moment Q (Stone, IAEA, INDC(NDS)-0833, 2021). A site's number counts its element's sites in the structure's order."], "caution": "Some of these results are doubtful; see the notes after them.", "values": {"sites": {"La1": {"Vzz_1e21_V_per_m2": 7.71, "asymmetry": 0.88, "isotope": "139La", "quadrupole_coupling_size_MHz": 38.4, "highest_NQR_line_MHz": 7.54}, "La2": {"Vzz_1e21_V_per_m2": -8.4, "asymmetry": 0.13, "isotope": "139La", "quadrupole_coupling_size_MHz": 41.8, "highest_NQR_line_MHz": 8.95}, "Sc": {"Vzz_1e21_V_per_m2": 3.43, "asymmetry": 0.26, "Vzz_axis": "along b", "isotope": "45Sc", "quadrupole_coupling_size_MHz": 18.2, "highest_NQR_line_MHz": 3.88}, "Ag": {"Vzz_1e21_V_per_m2": 3.95, "asymmetry": 0.89}}}, "structure": {"cell": {"a": 3.71, "b": 5.483, "c": 11.455}, "sites": [["La", "2a", 0, 0, 0], ["La", "2b", 0, 0.5, 0.2134], ["Sc", "2a", 0, 0, 0.4292], ["Ag", "2b", 0, 0.5, 0.7436]], "relaxed_in": "r²SCAN", "starting_structure": "a calculated one from the Alexandria database"}, "ground_state": {"method": "r²SCAN", "program": "dft", "energy_above_hull_meV_per_atom": 56, "magnetic_order": "none"}, "notes_on_the_results": {"notes": ["At La1, La2 and Ag, a coarser mesh of k-points may change the gradient by up to a quarter, or by 0.04 × 10²¹ V/m² where it is small.", "Where the asymmetry is near 1, Vzz's sign and axis say little."]}, "run_times": {"this_property": ["r²SCAN single point with electric field gradients, 2 runs (4 atoms): 13 s (3,645 k-points) and 33 s (9,000 k-points) on 16 vCPUs (AMD EPYC)."]}}